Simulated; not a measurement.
{"film": "amorphous In–Ga–Zn oxide (In:Ga:Zn = 3:1:1)", "defect": "an oxygen vacancy", "method": "Plane-wave PAW DFT in VASP 6.6.1, with the potentials In_d, Ga_d_GW, Zn, O and H, at 450 eV, in a periodic amorphous cell of about 72 metal atoms, made self-consistent at the one k-point (¼, ¼, ¼). Each run begins with a rough one in PBEsol, which in a charged cell gives a BRMIX warning, as it starts from neutral atoms. Every run is a single point at a structure that r²SCAN relaxed in our DFT code, in a cell that a learned potential had quenched. A defect's structure is a minimum from a search about one site. It needn't be the lowest there, nor its charge the stable one. The cell has one defect for about 100 O, and a uniform background cancels any charge. Its O are matched to the perfect film's by the least movement, which also names any vacant site, and a distance from the defect is from the nearest of that site and its H. r²SCAN and LAK are meta-GGAs, and HSE06 is a screened hybrid. A shift is a core electron's binding energy, as XPS sees it, less its element's mean in the perfect cell. An initial-state shift has no hole, and is that of the depth of r²SCAN's 1s level, for the metals too. A shift with the hole comes from the cost in total energy of taking an electron from one atom's O 1s, In 3d, Ga 2p or Zn 2p shell and out of the cell, while the valence electrons relax, without spin, and the atoms and the other core electrons are held. That cost less the 1s level's depth is set against its mean over eight O, or two atoms of that metal, drawn at random from the perfect cell, and the difference is added to the initial-state shift. A defect's cell is aligned with the perfect one on the levels of the half of the atoms that lie furthest from the defect. The atoms described are any hydroxyl's O, the nearest metal to any H on metal and, where electrons are trapped, the nearby metal or pair of metals whose spheres gain most s electrons in r²SCAN. Beside an H, those must also match the metals that hold the electrons in our DFT code. If that leaves no O or no metal, the most changed one is added, which is that within 4 Å whose 1s level the defect moves most, up or down. In, Ga and Zn count as bonded to O within 2.65, 2.35 and 2.5 Å, and to H within 2.45, 2.2 and 2.25, and H to O within 1.3.", "film's_making": "The film is modelled by 8 cubic, periodic and stoichiometric cells of 168 atoms, with no surface and no hydrogen of their own. A learned potential cooled each from a melt, at 10 K/ps from 1,900 to 700 K, at no pressure. r²SCAN relaxed the cells to zero pressure, though a cube keeps a shear stress of about 1 GPa, and aged them: it put a vacancy (neutral, and +2) or a proton at each O, or a hydride beside each metal atom, relaxed, undid that and relaxed again, and kept any form that was over 0.04 eV lower with no O–O or metal–metal bond. A wider search can still find lower ones. A sputtered or ALD film isn't made so, and its structure may differ.", "known_errors": "An initial-state shift can have the wrong sign beside a defect: in our first 450 or so defects, r²SCAN's hole added 0.4 to 1.0 eV at a hydroxyl, and took 0.3 to 1.0 eV from a metal with trapped electrons, 0.2 ± 0.1 from a hydride's metal and 0.1 ± 0.2 from an O beside a vacancy. Beside a charged defect that was alone, with no free carriers, the shifts would be roughly 0.2 eV higher for each positive charge and lower for each negative one, which can be 100% of them, and that isn't added. The few drawn atoms leave the zero of the shifts with a hole unsure by about 0.04 eV, or 8% of a shift of 0.5 eV. In five defects' cells, a cutoff of 600 eV or four k-points moved r²SCAN's shifts by at most 0.01 eV, or 2% of their mean size. Between gases, such shifts were within about 5% of those of PySCF with all electrons, though each metal had only two or three gases. No larger cell was tried, and no second code has repeated a film.", "lab_check": "Against hydroxyls' measured O 1s shifts in eight crystalline hydroxides and oxyhydroxides, r²SCAN's were 14% (0.16 eV) off on average, mostly too small, which passes our bar of 25%. LAK's and HSE06's were 12% off. In amorphous InGaZnO₄, ZnGa₂O₄ and ZnAl₂O₄, seven separations of O 1s from a metal's line, less the same in that metal's own oxide, were 92% (0.23 eV) off in r²SCAN, which misses that bar, though the sources themselves scatter by 0.1 to 0.3 eV. The shifts of metal–metal bonds in GaSe and InSe had the right sign and were 33% too small, but are too few for a test. No shift at a vacancy or a hydride was checked.", "series": "XPS shifts: oxygen vacancies in amorphous In–Ga–Zn oxide (In:Ga:Zn = 3:1:1)", "cell": {"name": "cell 4, site 114", "atoms_with_no_defect": "In42 Ga14 Zn14 O98", "side_Å": 13.01, "film's_density_g/cm³": 6.27}, "charge": "0", "metals_about_the_vacant_site_in_the_perfect_film": "In2Zn", "atoms_within_4_Å_of_the_defect_or_described_below,_by_their_numbers_in_this_cell,_xyz_in_Å": "the vacant site: 0.00 0.00 0.00; In 5: 1.03 -0.32 -0.73; In 25: -1.87 1.08 -0.10; O 81: -1.71 0.24 1.86; Zn 66: -0.79 -1.29 2.30; O 130: 1.36 0.55 -2.66; O 88: 1.47 -2.52 -0.99; O 129: -1.65 -2.48 -0.88; O 70: -1.57 1.80 -2.00; Ga 46: -0.12 -3.19 -0.27; O 126: 3.22 -0.41 -0.50; O 72: -0.35 -3.03 1.59; O 120: 2.68 0.89 2.03; In 18: 1.52 2.53 -1.94; O 71: 0.92 -1.16 3.24; O 83: 1.13 3.38 -0.06; O 156: -1.87 2.78 1.22; In 28: -1.00 1.83 3.02; Zn 58: -1.78 -1.89 -2.69; O 109: -3.76 0.18 -0.20", "about_this_form": ["The film doesn't go back once this defect is undone, so its changes include a lasting rearrangement."], "atoms": [{"line": "O 1s of atom 88", "is": "the most changed O within 4 Å", "neighbours_(and_how_many_O_each_metal_has)": "Ga at 1.87 Å (4 O), In at 2.20 Å (5 O), In at 2.26 Å (3 O), In at 2.43 Å (6 O)", "from_the_defect_Å": 3.08, "in_the_perfect_film": "Ga at 1.87 Å (4 O), In at 2.13 Å (5 O), In at 2.16 Å (5 O)", "moved_from_there_Å": 0.53, "initial-state_shift_in_r²SCAN_eV": 0.84, "of_which_the_change_from_the_perfect_film_eV": 0.56, "shift_with_the_hole_eV": {"r²SCAN": 0.57, "LAK": 0.56, "HSE06": 0.58}}, {"line": "In 3d of atom 5", "is": "a metal with a share of the trapped electrons", "neighbours": "O at 2.14, 2.21 and 2.26 Å; nearest metal Ga at 3.13 Å", "from_the_defect_Å": 1.3, "in_the_perfect_film": "O at 2.06, 2.06, 2.11, 2.16 and 2.17 Å; nearest metal Ga at 3.13 Å", "moved_from_there_Å": 0.85, "s_electrons_gained_in_r²SCAN": 0.25, "initial-state_shift_in_r²SCAN_eV": 0.49, "of_which_the_change_from_the_perfect_film_eV": 0.86, "shift_with_the_hole_eV": {"r²SCAN": -0.19, "LAK": -0.18, "HSE06": -0.22}}], "other_atoms_within_4_Å": {"columns": "the atom (and its neighbours), its distance from the defect in Å, its initial-state shift in r²SCAN, and the change in that from the perfect film, in eV", "rows": ["In 25 (4 O, was 5 O) 2.16 0.18 0.40", "O 81 (In2Zn2) 2.54 0.44 0.54", "Zn 66 (4 O) 2.75 0.33 0.30", "O 130 (In3Zn) 3.04 0.15 -0.22", "O 129 (GaZn2) 3.11 0.27 0.39", "O 70 (In3, was In3Zn) 3.12 -0.31 -0.11", "Ga 46 (4 O) 3.21 0.24 0.28", "O 126 (In4) 3.29 0.13 -0.01", "O 72 (InGaZn2) 3.44 0.73 0.26", "O 120 (In2Ga) 3.48 -0.18 -0.14", "In 18 (5 O) 3.54 -0.27 -0.15", "O 71 (In2GaZn) 3.56 0.03 -0.27", "O 83 (In2Zn) 3.57 -0.45 -0.07", "O 156 (In2Zn2) 3.57 0.02 0.01", "In 28 (5 O) 3.67 0.39 0.11", "Zn 58 (4 O) 3.74 0.04 0.13", "O 109 (In2Zn) 3.77 -0.37 0.06"]}, "initial-state_shifts_in_r²SCAN_of_the_cell's_97_O": {"mean_change_from_the_perfect_film_of_the_12_within_4_Å_eV": 0.08, "greatest_eV": {"here": 0.92, "at_the_same_sites_in_the_perfect_film": 0.81}, "number_over_+0.8_eV": {"here": 2, "at_the_same_sites_in_the_perfect_film": 1}}, "mean_seconds_for_one_hole_on_16_vCPUs,_with_the_last_two_starting_from_r²SCAN's_orbitals": {"the start in PBEsol": 288, "r²SCAN": 470, "LAK": 549, "HSE06": 2682}, "run_times": ["r²SCAN ground state, with core levels and field gradients, in VASP, 2 runs (167 to 168 atoms): 414 to 842 s each on 16 vCPUs (AMD EPYC).", "single points with a core hole in r²SCAN, then LAK, then HSE06, in VASP, 2 runs (167 atoms): 3,240 to 4,743 s each on 16 vCPUs (AMD EPYC, Intel Xeon).", "LAK ground state, with core levels and field gradients, in VASP (167 atoms): 667 s on 16 vCPUs (AMD EPYC).", "HSE06 ground state, with core levels and field gradients, in VASP (167 atoms): 4,030 s on 16 vCPUs (AMD EPYC)."]}